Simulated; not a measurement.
{"formula": "LaZn3Ge2", "space_group": "C2/m", "property": "orbital make-up of the electronic states", "method": {"name": "r²SCAN, with Löwdin's projections of the states", "program": "our DFT code", "known_error": "In our tests on 61 crystals, our DFT code and VASP agreed within 0.05 eV on a centre and 1 point on a share nine times in ten, but another choice of orbitals often changes a share by 10 to 60% of itself, and typically moves a centre by 0.1 eV, or by 0.3 for an early metal's d and 0.7 for a metal's p."}, "notes": ["Our DFT code projects the states on free atoms' orbitals, made orthogonal by Löwdin's method, and our own script averages over energy, so counts and shares are approximate.", "A shell's centre is the mean energy of the middle 80% of its filled states, over all its element's atoms, and its marks are the means around their 10% and 90% points. Its count includes its share of the bonds, so a formally empty shell has one too.", "In our tests against measurement (in arXiv:1505.05245 and arXiv:2007.11150), r²SCAN put the d states of Zn and Cd 1.6 to 3.2 eV too high.", "Energies are from the Fermi level, and states are counted down to −12 eV, or −17 for La 5d, Zn 3d, Ge 4s and Ge 4p. A shell may have gaps between its marks, so its centre is a mean and needn't be a level. Weight in a distant band can pull a mark far out, and the centre too.", "Densities of states are of both spins, and are converged to about 5%, except beside narrow peaks and in dips. Those at the Fermi level are averaged over about 0.1 eV, so beside a steep edge they take in its tail.", "The rest of the states lies in shells that aren't named, such as most elements' outer s, or in no orbital, as between the atoms. Most metals' empty p shells aren't projected on, so their neighbours' counts and shares take in part of that weight.", "The d shell of La is wide enough to take in part of the neighbours' states, so its weight in the filled states and at the Fermi level can be too high.", "The f shell of La is empty in the free atom, so its count is mixed in from other states, and its weight in the filled states and at the Fermi level depends much on the projection."], "values": {"filled_shells": {"La 5d": {"electrons_per_atom": 2.3, "centre_eV": -2.88, "lower_mark_eV": -8.4, "upper_mark_eV": -0.4}, "La 4f": {"electrons_per_atom": 0.2, "centre_eV": -1.67, "lower_mark_eV": -5.4, "upper_mark_eV": -0.2}, "Zn 3d": {"electrons_per_atom": 10.0, "centre_eV": -8.09, "lower_mark_eV": -8.5, "upper_mark_eV": -7.7}, "Ge 4s": {"electrons_per_atom": 1.5, "centre_eV": -9.11, "lower_mark_eV": -11.1, "upper_mark_eV": -3.9}, "Ge 4p": {"electrons_per_atom": 3.5, "centre_eV": -3.48, "lower_mark_eV": -7.2, "upper_mark_eV": -1.2}}, "states_at_the_fermi_level_per_eV_per_atom": 0.34, "mean_states_per_eV_per_atom_in_ranges_from_the_fermi_level": {"−1.5 to 0 eV": 0.28, "−0.3 to 0 eV": 0.33, "0 to 0.3 eV": 0.34, "0 to 1.5 eV": 0.52}, "shares_at_the_fermi_level_percent": {"La 5d": 33, "Ge 4p": 23, "La 4f": 7, "Ge 4s": 5, "Zn 3d": 1, "the rest": 31}, "states_at_the_fermi_level_per_eV_per_atom_of_its_element": {"La 5d": 0.68, "La 4f": 0.14, "Zn 3d": 0.01, "Ge 4s": 0.053, "Ge 4p": 0.23}}, "structure": {"cell": {"a": 16.181, "b": 4.139, "c": 7.701, "beta": 116.66}, "sites": [["La", "4i", 0.1445, 0, 0.0527], ["Zn", "4i", 0.0444, 0, 0.3949], ["Zn", "4i", 0.3124, 0, 0.5457], ["Zn", "4i", 0.4048, 0, 0.3285], ["Ge", "4i", 0.2032, 0, 0.702], ["Ge", "4i", 0.4814, 0, 0.8181]], "relaxed_in": "r²SCAN", "starting_structure": "a calculated one from the Alexandria database"}, "ground_state": {"method": "r²SCAN", "program": "our DFT code", "energy_above_hull_meV_per_atom": 114, "magnetic_order": "none"}, "notes_on_the_results": {"notes": ["Within 1.5 eV of the Fermi level the density of states, per eV and atom and averaged over about 0.1 eV, is highest (1.09) at the upper end of that range. Within 1.5 eV of the Fermi level it is lowest (0.24) at −0.95 eV."]}, "run_times": {"this_property": ["Our DFT code, r²SCAN single point with density of states (12 atoms, 405 k-points, 2,890-point k-mesh for the density of states): 2.7 min on 16 vCPUs (Intel Xeon)."]}}